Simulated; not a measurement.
{"formula": "Pa2Ni3ZnGe4", "space_group": "P-4m2", "property": "core-level shift in X-ray photoemission", "of": {"line": "Ni 2p", "reference": "NiAl, in space group 221"}, "method": {"name": "r²SCAN without spin–orbit coupling, with a core electron lifted to the Fermi level on one atom in a supercell of 40 atoms, and the valence electrons relaxed (ΔSCF). Our own script subtracts the reference crystal's result", "program": "VASP 6.6.1", "known_error": "In our tests on 43 lines of metals it missed the measured shifts by 0.3 eV on average, and Pd's and Pt's in intermetallics were about 0.6 too high."}, "notes": ["The f states of Pa are treated as ordinary bands, without spin–orbit coupling or a correction for their correlation. If they lie at the Fermi level, both the hole's screening and the energy, which is counted from there, are less sure than usual.", "The sites of Ni are numbered as the structure lists them, and a value without a site is the mean over its atoms.", "A positive shift is a higher binding energy than the reference's. The initial-state part is from the level's depth in the ground state, and the screening part is positive where the hole is screened less well than in the reference. Satellites, vibrations and surfaces are left out.", "The level's depth is from the crystal's own cell, and the screening part from two runs of the supercell with the same settings, with the hole and without. There the hole's atom is a species of its own, and the others may have softer PAW files.", "The reference was calculated at its measured structure.", "The remaining notes are on the crystal's structure and ground state.", "Few compounds of Pa have been made, so a missing competing phase is likelier than usual.", "DFT can miss strong correlation in the 5f bands of protactinium, so the real states at the Fermi level may be quite different."], "structure": {"cell": {"a": 4.126, "c": 9.498}, "sites": [["Pa", "2g", 0, 0.5, 0.2531], ["Ni", "1a", 0, 0, 0], ["Ni", "2g", 0, 0.5, 0.6192], ["Zn", "1b", 0.5, 0.5, 0], ["Ge", "1c", 0.5, 0.5, 0.5], ["Ge", "1d", 0, 0, 0.5], ["Ge", "2g", 0, 0.5, 0.8605]], "relaxed_in": "r²SCAN", "starting_structure": "a calculated one from the Alexandria database"}, "values": {"binding_energy_from_the_fermi_level_eV": 852.96, "binding_energy_shift_eV": 0.16, "initial_state_part_eV": 0.27, "screening_part_eV": -0.11, "binding_energy_from_the_fermi_level_by_site_eV": {"Ni1": 852.67, "Ni2": 853.11}, "binding_energy_shift_by_site_eV": {"Ni1": -0.13, "Ni2": 0.31}, "initial_state_part_by_site_eV": {"Ni1": -0.05, "Ni2": 0.43}, "screening_part_by_site_eV": {"Ni1": -0.09, "Ni2": -0.12}, "counted_from": "the Fermi level", "reference_counted_from": "the Fermi level"}, "ground_state": {"method": "r²SCAN", "program": "our DFT code", "energy_above_hull_meV_per_atom": 16, "magnetic_order": "none"}, "run_times": {"this_property": ["VASP, r²SCAN ground state with its core levels, 2 runs: 33 s (2 atoms, 8,788 k-points) and 7.8 min (10 atoms, 576 k-points) on 16 vCPUs.", "VASP, r²SCAN ΔSCF core-level binding energy from a ground state and a core-hole run, 3 runs: from 3.7 min (32 atoms, 4×4×4 k-mesh) to 25 min (40 atoms, 36 k-points) on 16 vCPUs (AMD EPYC), summing to 46 min.", "Together these used 15 vCPU-hours.", "Its runs, timed or not, include those on its reference."]}}